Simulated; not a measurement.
{"series": "recombinative desorption, as the reaction changes (crystal: Si; face: (001)-2×1; cover of the other sites: H; site: two neighbouring top atoms that aren't dimerised; site's atoms: Ge and Ge)", "what_changes": "the reaction", "about": "These values are gathered from the members' own records, and the series may have further members that aren't given here. A pair of members is compared in the methods that have both. The methods disagree on it if two put it in opposite orders, each by more than any stated margin, and it's otherwise too close to tell if one is within that margin. Signs are counted likewise. A percentage is null where the mean size is within the margin. Agreement between methods doesn't show that they're right.", "quantities": [{"quantity": "the barrier from the lowest earlier minimum on the surface to the saddle, in eV", "methods_and_checks": ["Plane-wave PAW DFT on slabs in the DFT code, with no zero-point terms. A learned potential proposed the structures, r²SCAN+rVV10 converged them, and any other method is a single point on those. This sort of step missed our check against measurements. Against 6 measured barriers to the desorption of H₂ from Si, Ge and diamond, and of HCl and HBr from Ge, with zero-point terms added and the lowest of our mechanisms for each, r²SCAN+rVV10 was off by 0.33 eV on average (15% of their mean size), and too high in 4. On the same structures the error was 0.34 eV (15%) in HSE06-D3(BJ), 0.43 eV (19%) in rev-vdW-DF2, 0.49 eV (21%) in RPBE. Of 8 differences over 0.3 eV between those cases, r²SCAN+rVV10 had the right sign in 8, and was off by 0.63 eV (39%) on average. Most of the references rest on desorption peaks with an assumed prefactor, and are uncertain by about 15%. The largest misses, on diamond, are each for one mechanism. RPBE has no dispersion term, so can put a state that dispersion binds, as it does a large adsorbed molecule, far too high. The methods' agreement is therefore also counted without it. A value “on a cluster” is a hybrid's on the slab, corrected to the named method on a cluster that is cut from it, and so isn't independent of that hybrid's."], "members": [{"member": "Cl* + H* → HCl(g), with one atom from each of two neighbouring top atoms that aren't dimerised (GeH–Cl and GeH–H)", "note": "Its own record lists a doubt.", "r²SCAN+rVV10": 1.68, "CCSD(T) on a cluster": 1.94, "HSE06-D3(BJ)": 1.76, "rev-vdW-DF2": 1.54, "RPBE": 1.59, "ωB97M-V": 1.92}, {"member": "H* + H* → H₂(g), with one atom from each of two neighbouring top atoms that aren't dimerised (GeH–H and GeH–H)", "r²SCAN+rVV10": 2.15, "HSE06-D3(BJ)": 2.17, "rev-vdW-DF2": 2.0, "RPBE": 1.96}], "agreement": {"margin": 0.03, "all methods but CCSD(T) on a cluster and RPBE": {"on_each_member's_sign": {"agree": 2, "disagree": 0}, "on_each_pair's_order": {"agree": 1, "disagree": 0}}, "all methods": {"on_each_member's_sign": {"agree": 2, "disagree": 0}, "on_each_pair's_order": {"agree": 1, "disagree": 0}}, "HSE06-D3(BJ) against r²SCAN+rVV10": {"on_each_member's_sign": {"agree": 2, "disagree": 0}, "on_each_pair's_order": {"agree": 1, "disagree": 0}, "mean_difference": 0.05, "mean_absolute_difference_as_percent_of_the_mean_size": 2.6, "mean_absolute_difference_in_changes_between_members_as_percent_of_their_mean_size": 12.8}, "rev-vdW-DF2 against r²SCAN+rVV10": {"on_each_member's_sign": {"agree": 2, "disagree": 0}, "on_each_pair's_order": {"agree": 1, "disagree": 0}, "mean_difference": -0.145, "mean_absolute_difference_as_percent_of_the_mean_size": 7.6, "mean_absolute_difference_in_changes_between_members_as_percent_of_their_mean_size": 2.1}, "RPBE against r²SCAN+rVV10": {"on_each_member's_sign": {"agree": 2, "disagree": 0}, "on_each_pair's_order": {"agree": 1, "disagree": 0}, "mean_difference": -0.14, "mean_absolute_difference_as_percent_of_the_mean_size": 7.3, "mean_absolute_difference_in_changes_between_members_as_percent_of_their_mean_size": 21.3}}}, {"quantity": "the largest rise on the whole way from the reactants to the products, any desorption included, in eV", "methods_and_checks": ["Plane-wave PAW DFT on slabs in the DFT code, with no zero-point terms. A learned potential proposed the structures, r²SCAN+rVV10 converged them, and any other method is a single point on those. This sort of step missed our check against measurements. Against 6 measured barriers to the desorption of H₂ from Si, Ge and diamond, and of HCl and HBr from Ge, with zero-point terms added and the lowest of our mechanisms for each, r²SCAN+rVV10 was off by 0.33 eV on average (15% of their mean size), and too high in 4. On the same structures the error was 0.34 eV (15%) in HSE06-D3(BJ), 0.43 eV (19%) in rev-vdW-DF2, 0.49 eV (21%) in RPBE. Of 8 differences over 0.3 eV between those cases, r²SCAN+rVV10 had the right sign in 8, and was off by 0.63 eV (39%) on average. Most of the references rest on desorption peaks with an assumed prefactor, and are uncertain by about 15%. The largest misses, on diamond, are each for one mechanism. RPBE has no dispersion term, so can put a state that dispersion binds, as it does a large adsorbed molecule, far too high. The methods' agreement is therefore also counted without it. A value “on a cluster” is a hybrid's on the slab, corrected to the named method on a cluster that is cut from it, and so isn't independent of that hybrid's."], "members": [{"member": "Cl* + H* → HCl(g), with one atom from each of two neighbouring top atoms that aren't dimerised (GeH–Cl and GeH–H)", "note": "Its own record lists a doubt.", "r²SCAN+rVV10": 1.68, "CCSD(T) on a cluster": 1.94, "HSE06-D3(BJ)": 1.76, "rev-vdW-DF2": 1.54, "RPBE": 1.59, "ωB97M-V": 1.92}, {"member": "H* + H* → H₂(g), with one atom from each of two neighbouring top atoms that aren't dimerised (GeH–H and GeH–H)", "r²SCAN+rVV10": 2.15, "HSE06-D3(BJ)": 2.17, "rev-vdW-DF2": 2.0, "RPBE": 1.96}], "agreement": {"margin": 0.03, "all methods but CCSD(T) on a cluster and RPBE": {"on_each_member's_sign": {"agree": 2, "disagree": 0}, "on_each_pair's_order": {"agree": 1, "disagree": 0}}, "all methods": {"on_each_member's_sign": {"agree": 2, "disagree": 0}, "on_each_pair's_order": {"agree": 1, "disagree": 0}}, "HSE06-D3(BJ) against r²SCAN+rVV10": {"on_each_member's_sign": {"agree": 2, "disagree": 0}, "on_each_pair's_order": {"agree": 1, "disagree": 0}, "mean_difference": 0.05, "mean_absolute_difference_as_percent_of_the_mean_size": 2.6, "mean_absolute_difference_in_changes_between_members_as_percent_of_their_mean_size": 12.8}, "rev-vdW-DF2 against r²SCAN+rVV10": {"on_each_member's_sign": {"agree": 2, "disagree": 0}, "on_each_pair's_order": {"agree": 1, "disagree": 0}, "mean_difference": -0.145, "mean_absolute_difference_as_percent_of_the_mean_size": 7.6, "mean_absolute_difference_in_changes_between_members_as_percent_of_their_mean_size": 2.1}, "RPBE against r²SCAN+rVV10": {"on_each_member's_sign": {"agree": 2, "disagree": 0}, "on_each_pair's_order": {"agree": 1, "disagree": 0}, "mean_difference": -0.14, "mean_absolute_difference_as_percent_of_the_mean_size": 7.3, "mean_absolute_difference_in_changes_between_members_as_percent_of_their_mean_size": 21.3}}}, {"quantity": "the reaction energy, in eV", "methods_and_checks": ["Plane-wave PAW DFT on slabs in the DFT code, with no zero-point terms. A learned potential proposed the structures, r²SCAN+rVV10 converged them, and any other method is a single point on those. This sort of step missed our check against measurements. Against 6 measured barriers to the desorption of H₂ from Si, Ge and diamond, and of HCl and HBr from Ge, with zero-point terms added and the lowest of our mechanisms for each, r²SCAN+rVV10 was off by 0.33 eV on average (15% of their mean size), and too high in 4. On the same structures the error was 0.34 eV (15%) in HSE06-D3(BJ), 0.43 eV (19%) in rev-vdW-DF2, 0.49 eV (21%) in RPBE. Of 8 differences over 0.3 eV between those cases, r²SCAN+rVV10 had the right sign in 8, and was off by 0.63 eV (39%) on average. Most of the references rest on desorption peaks with an assumed prefactor, and are uncertain by about 15%. The largest misses, on diamond, are each for one mechanism. RPBE has no dispersion term, so can put a state that dispersion binds, as it does a large adsorbed molecule, far too high. The methods' agreement is therefore also counted without it. A value “on a cluster” is a hybrid's on the slab, corrected to the named method on a cluster that is cut from it, and so isn't independent of that hybrid's."], "members": [{"member": "Cl* + H* → HCl(g), with one atom from each of two neighbouring top atoms that aren't dimerised (GeH–Cl and GeH–H)", "note": "Its own record lists a doubt.", "r²SCAN+rVV10": 0.45, "CCSD(T) on a cluster": 0.4, "HSE06-D3(BJ)": 0.46, "rev-vdW-DF2": 0.41, "RPBE": -0.01, "ωB97M-V": 0.48}, {"member": "H* + H* → H₂(g), with one atom from each of two neighbouring top atoms that aren't dimerised (GeH–H and GeH–H)", "r²SCAN+rVV10": -0.08, "CCSD(T) on a cluster": -0.07, "HSE06-D3(BJ)": -0.05, "rev-vdW-DF2": -0.15, "RPBE": -0.37, "ωB97M-V on a cluster": -0.02}], "agreement": {"margin": 0.03, "all methods but CCSD(T) on a cluster and RPBE and ωB97M-V on a cluster": {"on_each_member's_sign": {"agree": 2, "disagree": 0}, "on_each_pair's_order": {"agree": 1, "disagree": 0}}, "all methods": {"on_each_member's_sign": {"agree": 0, "disagree": 0, "too_close_to_tell": 2}, "on_each_pair's_order": {"agree": 1, "disagree": 0}}, "HSE06-D3(BJ) against r²SCAN+rVV10": {"on_each_member's_sign": {"agree": 2, "disagree": 0}, "on_each_pair's_order": {"agree": 1, "disagree": 0}, "mean_difference": 0.02, "mean_absolute_difference_as_percent_of_the_mean_size": 7.5, "mean_absolute_difference_in_changes_between_members_as_percent_of_their_mean_size": 3.8}, "rev-vdW-DF2 against r²SCAN+rVV10": {"on_each_member's_sign": {"agree": 2, "disagree": 0}, "on_each_pair's_order": {"agree": 1, "disagree": 0}, "mean_difference": -0.055, "mean_absolute_difference_as_percent_of_the_mean_size": 20.8, "mean_absolute_difference_in_changes_between_members_as_percent_of_their_mean_size": 5.7}, "CCSD(T) on a cluster against r²SCAN+rVV10": {"on_each_member's_sign": {"agree": 2, "disagree": 0}, "on_each_pair's_order": {"agree": 1, "disagree": 0}, "mean_difference": -0.02, "mean_absolute_difference_as_percent_of_the_mean_size": 11.3, "mean_absolute_difference_in_changes_between_members_as_percent_of_their_mean_size": 11.3}, "RPBE against r²SCAN+rVV10": {"on_each_member's_sign": {"agree": 1, "disagree": 0, "too_close_to_tell": 1}, "on_each_pair's_order": {"agree": 1, "disagree": 0}, "mean_difference": -0.375, "mean_absolute_difference_as_percent_of_the_mean_size": 141.5, "mean_absolute_difference_in_changes_between_members_as_percent_of_their_mean_size": 32.1}}}]}